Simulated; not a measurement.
{"formula": "Zr6NiSn2", "space_group": "P-62m", "property": "orbital make-up of the electronic states", "method": {"name": "r²SCAN, with Löwdin's projections of the states", "program": "our DFT code", "known_error": "In our tests on 61 crystals, our DFT code and VASP agreed within 0.05 eV on a centre and 1 point on a share nine times in ten, but another choice of orbitals often changes a share by 10 to 60% of itself, and typically moves a centre by 0.1 eV, or by 0.3 for an early metal's d and 0.7 for a metal's p."}, "notes": ["Our DFT code projects the states on free atoms' orbitals, made orthogonal by Löwdin's method, and our own script averages over energy, so counts and shares are approximate.", "A shell's centre is the mean energy of the middle 80% of its filled states, over all its element's atoms, and its marks are the means around their 10% and 90% points. Its count includes its share of the bonds, so a formally empty shell has one too.", "Energies are from the Fermi level, and states are counted down to −12 eV, or −17 for Zr 4d, Sn 5s and Sn 5p. A shell may have gaps between its marks, so its centre is a mean and needn't be a level. Weight in a distant band can pull a mark far out, and the centre too.", "Densities of states are of both spins, and are converged to about 5%, except beside narrow peaks and in dips. Those at the Fermi level are averaged over about 0.1 eV, so beside a steep edge they take in its tail.", "The rest of the states lies in shells that aren't named, such as most elements' outer s, or in no orbital, as between the atoms. Most metals' empty p shells aren't projected on, so their neighbours' counts and shares take in part of that weight.", "These states are calculated without spin–orbit coupling, which would split Sn 5p."], "structure": {"cell": {"a": 7.93, "c": 3.556}, "sites": [["Zr", "3f", 0.3984, 0, 0], ["Zr", "3g", 0.7573, 0, 0.5], ["Ni", "1a", 0, 0, 0], ["Sn", "2d", "1/3", "2/3", 0.5]], "relaxed_in": "r²SCAN", "starting_structure": "a calculated one from the Materials Project"}, "values": {"filled_shells": {"Zr 4d": {"electrons_per_atom": 3.1, "centre_eV": -1.48, "lower_mark_eV": -3.8, "upper_mark_eV": -0.2}, "Ni 3d": {"electrons_per_atom": 8.7, "centre_eV": -2.59, "lower_mark_eV": -3.1, "upper_mark_eV": -1.6}, "Sn 5s": {"electrons_per_atom": 1.3, "centre_eV": -7.8, "lower_mark_eV": -8.8, "upper_mark_eV": -4.9}, "Sn 5p": {"electrons_per_atom": 3.0, "centre_eV": -2.59, "lower_mark_eV": -4.2, "upper_mark_eV": -0.9}}, "states_at_the_fermi_level_per_eV_per_atom": 0.82, "mean_states_per_eV_per_atom_in_ranges_from_the_fermi_level": {"−1.5 to 0 eV": 1.08, "−0.3 to 0 eV": 1.21, "0 to 0.3 eV": 0.76, "0 to 1.5 eV": 0.79}, "shares_at_the_fermi_level_percent": {"Zr 4d": 78, "Sn 5p": 6, "Ni 3d": 5, "the rest": 10}, "states_at_the_fermi_level_per_eV_per_atom_of_its_element": {"Zr 4d": 0.96, "Ni 3d": 0.39, "Sn 5s": 0.01, "Sn 5p": 0.23}}, "ground_state": {"method": "r²SCAN", "program": "our DFT code", "energy_above_hull_meV_per_atom": 0, "magnetic_order": "none"}, "notes_on_the_results": {"notes": ["Within 1.5 eV of the Fermi level the density of states, per eV and atom and averaged over about 0.1 eV, is highest (1.47) at −0.30 eV. It stays above half of that from −1.33 to +0.23 eV. Within 1.5 eV of the Fermi level it is lowest (0.51) at +0.95 eV."]}, "run_times": {"this_property": ["Our DFT code, r²SCAN single point with density of states (9 atoms, 250 k-points, 1,800-point k-mesh for the density of states): 29 s on 16 vCPUs (AMD EPYC)."]}}